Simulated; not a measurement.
{"formula": "MnWO4", "space_group": "P2_1/c", "property": "magnetic ordering temperature, exchange couplings and magnons", "method": {"name": "r²SCAN+U (U = 1.7 eV on Mn and 3 eV on W) fit to collinear orders' energies, with a classical Monte Carlo", "program": "The DFT code and UppASD 6.0.2", "known_error": "On oxides and fluorides with a U it was mostly too low, and came within a quarter of the measured ordering temperature for 7 of 9 in our first test but only 1 of 11 in a second, where it gave 0.1 to 2 times the measured one, and it was far too high for a ferromagnetic iodide."}, "notes": ["These values belong to the calculated collinear order, which may well not be the real one, and another order would have others.", "The couplings are from the energies of collinear orders, with the relaxed crystal held. 21 runs were made, in cells of up to 24 atoms. The k-meshes have 60 to 120 points.", "The magnons are from linear spin-wave theory without anisotropy.", "The Curie–Weiss temperature is much rougher than an ordering temperature, and can have the wrong sign where couplings compete.", "A coupling's neighbours are the number of such pairs that an atom of its first site has, on average.", "With the same couplings, quantum spins S would have mean-field and Curie–Weiss temperatures (S + 1)/S times as large as these classical ones.", "With a U the couplings and magnons may still be too strong. Classical spins order too low, which can hide that in the temperature.", "The values leave out spin–orbit coupling.", "The remaining notes are on the crystal's structure and ground state.", "In our tests on oxides of divalent Mn or Ni, the gap in r²SCAN with a U was mostly too narrow, by up to 1.8 eV.", "r²SCAN+U can choose the wrong magnetic order, or give one to a crystal that really has none."], "caution": "Some of these results are doubtful; see the notes after them.", "values": {"neel_temperature_K": 27, "mean_field_temperature_K": 35, "curie_weiss_temperature_K": 19, "model_keeps_the_order": true, "magnon_bandwidth_meV": 5.8, "fastest_magnon_speed_km_per_s": 1.0, "slowest_magnon_speed_km_per_s": 0.48, "mean_spins_with_what_they_induce_μB": {"Mn": 5.0}, "chief_couplings": [{"pair": "Mn–Mn", "distance_Å": 3.66, "neighbours": 4, "spins": "opposed", "J_meV": -0.62}, {"pair": "Mn–Mn", "distance_Å": 4.76, "neighbours": 2, "spins": "parallel", "J_meV": 0.42}, {"pair": "Mn–Mn", "distance_Å": 5.57, "neighbours": 2, "spins": "parallel", "J_meV": 0.34}, {"pair": "Mn–Mn", "distance_Å": 5.83, "neighbours": 4, "spins": "parallel", "J_meV": 1.37}, {"pair": "Mn–Mn", "distance_Å": 6.33, "neighbours": 2, "spins": "opposed", "J_meV": 0.6}, {"pair": "Mn–Mn", "distance_Å": 7.4, "neighbours": 2, "spins": "opposed", "J_meV": -0.38}]}, "measured": ["Measured on MnWO4 (P2/c): Curie-Weiss temperature -72 K (magnetic susceptibility).", "Measured on MnWO4 (P2/c): Curie-Weiss temperature -71 K (roughly, from the susceptibility above 150 K, on a powder).", "Measured on MnWO4 (P2/c): Curie-Weiss temperature -71.5 K (magnetic susceptibility).", "Measured on MnWO4 (monoclinic, P2/c): Néel temperature 14.4 K.", "Measured on MnWO4 (P2/c): Néel temperature 13.5 K (by neutron diffraction).", "Measured on MnWO4 (wolframite, P2/c): Néel temperature 13.7 K."], "structure": {"cell": {"a": 5.669, "b": 4.76, "c": 5.571, "beta": 111.44}, "sites": [["Mn", "2a", 0, 0, 0], ["W", "2d", 0.5, 0, 0.5], ["O", "4e", 0.1851, 0.1755, 0.3834], ["O", "4e", 0.3751, 0.7234, 0.6866]], "relaxed_in": "r²SCAN+U (U = 1.7 eV on Mn and 3 eV on W)", "starting_structure": "a calculated one from the Alexandria database"}, "ground_state": {"method": "r²SCAN+U", "program": "dft", "energy_above_hull_meV_per_atom": 95, "magnetic_order": "antiferromagnetic", "kind_of_order_is_decided_in_this_method": false}, "notes_on_the_results": {"notes": ["They are fitted to E = −Σ J e·e over pairs of unit vectors, so a positive J favours parallel spins. There are 8 couplings, out to 7.4 Å, which take in those of longer bonds. Of the couplings, 2 are too small to tell from none, and taken as none. The fit has no separate term for 2 bonds within that reach, the shortest at 7.33 Å, so their couplings are either missing or taken in by others. The fit misses the energies by 0.27 meV per spin, where those energies span 8.0 meV per spin. With only 7 of the couplings it misses by 0.42, so the others may be standing in for something else, and the results are rough.", "All of one atom's couplings add up to: Mn +9.06 meV. In such a sum each counts as positive where it favours this order. In the model, parallel spins lie 2.1 meV per spin above this order, with the structure held.", "In the model this order is stable against every small turn, so no spiral, canting or other order lies lower.", "The remaining notes are on the crystal's structure and ground state.", "The crystal lies 95 meV per atom above another structure of this formula, a measured one (COD 9013908) in space group P2/c.", "The magnetic order is undecided, since the lowest states are too close to rank with confidence.", "The gap depends on the order: in r²SCAN+U and on the same k-points, another state, with a net moment of 5.0 μB per formula unit, has no gap."]}, "run_times": {"this_property": ["r²SCAN+U single point, 20 runs (spin-polarised): from 10 s (24 atoms, 64 k-points) to 55 s (24 atoms, 75 k-points) on 16 vCPUs, summing to 7.2 min.", "r²SCAN+U single point (12 atoms, 120 k-points, spin-polarised): 41 s on 4 vCPUs (Intel Xeon).", "UppASD, classical Heisenberg Monte Carlo temperature scan with the model's ground state and spin waves (4 spins and 32 couplings per cell, supercells of some thousands of spins): 21 s on 16 vCPUs (Intel Xeon).", "Together these used 2.1 vCPU-hours."]}}